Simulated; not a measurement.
{"title": "Diffusion of Rh through β-W, by vacancies", "series": ["Guests in β-W, on the host's site", "Rh in elemental metals, on the host's site"], "method": "Plane-wave PAW DFT in our DFT code, in a neutral periodic cell of the ideal crystal, of fixed size, at 0 K, with no zero-point energy or spin–orbit coupling. The learned potentials PET-MAD-S 1.6 and PET-OMat-S 1.0 proposed starting structures, and give none of the values. r²SCAN relaxed them with quicker settings: a 2×2×2 k-mesh, a smearing of 0.2 eV, coarser grids, larger cores for a host's late metals, and plane waves that fade out around 390 eV. r²SCAN's energies are single points at those structures, on a 5×5×5 mesh (interpolated from a coarser one) with that cutoff at 450 eV and a search for lower electronic and magnetic states, and are extrapolated from a smearing of 0.1 eV to none. PBEsol, RPBE and optB86b-vdW gave single points on the coarse mesh, with spin only where r²SCAN has moments and with those structures stretched to each one's own lattice, and take r²SCAN's correction for the mesh.", "search": "As the barrier was high, each potential led a search of its own. In the one that is kept, the potential found 16 forms and tried 56 paths between them. Over both, r²SCAN made 45 relaxations, screened the saddles that could matter by single points, and made 12 climbing-image elastic bands, from bent starts. No saddle's vibrations were calculated. The search allows one vacancy, within 5.1 Å of the guest, and at most one host atom on a wrong site, so it leaves out clusters of vacancies. This is diffusion through the perfect lattice, while in a real film grain boundaries are often much faster.", "definitions": "The migration barrier is the highest saddle of the lowest path found on which the guest can travel without end, over the defect's lowest form. The pair has to travel as a whole, so the vacancy must also get round the guest, or leave it and come back. A binding energy is positive where the two attract. The activation energies are the highest saddle over the lone guest on its site, with and without the cost of making the vacancy, and hold at low temperature while few guests are paired. But where a vacancy costs less than the binding energy, most guests on these sites are paired in equilibrium, so the one with equilibrium vacancies counts from the pair, and equals the migration barrier. Clusters aren't allowed for. A guest that prefers another sort of site has to pay that difference too. A removed host atom joins the host. A relaxation volume is by how much the defect would swell a free crystal, and directions are on the conventional cell's three axes.", "known_errors": "Against measurements, the main method's activation energies were 7% off on average (0.23 eV, and at worst 32% too low, for Pt in Pt) for self-diffusion in 9 metals, and 6% off on average (0.22 eV, and at worst 17% too high, for Al in Zr) for 14 solutes in Ni, W, Ti and Zr. Differences between guests in one host were off by 0.28 eV, which is 74% of their mean size, and 10 of the 11 over 0.3 eV had the right sign. That misses our mark for the differences. The barrier wasn't checked apart from the other terms. In tests, a final mesh 1.6 times as dense moved 9 barriers by 0.01 eV on average (0.4% of their size, and 0.03 eV at most), and 21 vacancies' formation energies by 0.03 eV on average (1.4% of their size, and 0.13 eV at most). Cells of twice the size moved 14 barriers by 0.09 eV on average (3.0% of their size, and 0.39 eV at most), and 12 vacancies' formation energies by 0.07 eV on average (2.3% of their size, and 0.29 eV at most). VASP in our DFT code's place moved 7 barriers by 0.01 eV on average (0.3% of their size, and 0.02 eV at most), and 4 vacancies' formation energies by 0.01 eV on average (0.3% of their size, and 0.02 eV at most). The search can miss a lower path or form. Of 53 routes that a test searched again, twice as hard and with other potentials, 4 ended with a saddle or a resting form over 0.1 eV lower, and 2 with one that much higher, by up to 23% of the barrier. Binding energies are less sure in proportion. The denser mesh moved 7 of them by 0.03 eV on average (9% of their size, and 0.06 eV at most), and the larger cells moved 10 by 0.04 eV (10%, and 0.14 eV at most).", "host": {"name": "β-W", "structure": "A15 (the β phase)", "space_group": "Pm-3n (223)", "r²SCAN lattice constants, Å": [5.054, 5.054, 5.054], "r²SCAN bulk modulus, GPa": 314, "supercell": "128 sites, at least 14.29 Å from their images"}, "values": {"migration barrier, eV": {"r²SCAN": 3.39, "PBEsol": 3.2, "RPBE": 3.13, "optB86b-vdW": 3.11}, "vacancy's formation energy, eV": {"r²SCAN": 3.76, "PBEsol": 3.75, "RPBE": 3.47, "optB86b-vdW": 3.61}, "activation energy with equilibrium vacancies, eV": {"r²SCAN": 6.85, "PBEsol": 6.72, "RPBE": 6.33, "optB86b-vdW": 6.48}, "binding energy of the lowest pair, eV": {"r²SCAN": 0.3, "PBEsol": 0.23, "RPBE": 0.27, "optB86b-vdW": 0.24}, "activation energy at a fixed concentration of vacancies, eV": {"r²SCAN": 3.09, "PBEsol": 2.96, "RPBE": 2.86, "optB86b-vdW": 2.87}, "the path's highest hop that moves the guest": {"in which": "the guest moves 2.81 Å", "its top over the lowest pair, eV": {"r²SCAN": 3.02, "PBEsol": 2.91, "RPBE": 2.76, "optB86b-vdW": 2.8}}, "directions": "That barrier is for travel in all three dimensions.", "agreement": "r²SCAN, PBEsol, RPBE and optB86b-vdW put the migration barrier from 3.11 to 3.39 eV, a spread of 8% of r²SCAN's value."}, "rates": {"about": "Each is log₁₀ of a rate in s⁻¹, as ν exp(−E/kT) with that functional's energy. ν is 3.1 THz, the frequency in a sine-shaped well of the limiting hop's r²SCAN height, length and mass. That leaves out the entropy and the number of equivalent hops, which can add two or more decades, and an error of 0.1 eV is 0.75 decades at 400 °C.", "one pair's passages over the highest saddle": {"100 °C": {"r²SCAN": -33.3, "PBEsol": -30.7, "RPBE": -29.8, "optB86b-vdW": -29.5}, "400 °C": {"r²SCAN": -12.9, "PBEsol": -11.4, "RPBE": -11.0, "optB86b-vdW": -10.8}, "800 °C": {"r²SCAN": -3.4, "PBEsol": -2.5, "RPBE": -2.2, "optB86b-vdW": -2.1}}, "one guest atom's, with equilibrium vacancies": {"100 °C": {"r²SCAN": -80.1, "PBEsol": -78.2, "RPBE": -73.1, "optB86b-vdW": -75.0}, "400 °C": {"r²SCAN": -38.8, "PBEsol": -37.8, "RPBE": -34.9, "optB86b-vdW": -36.0}, "800 °C": {"r²SCAN": -19.7, "PBEsol": -19.1, "RPBE": -17.3, "optB86b-vdW": -17.9}}}, "the lowest form, in r²SCAN": {"form": "The guest is on a site of W, 0.03 Å from its centre. Empty site: W (2.8 Å from the guest).", "guest's nearest atoms' distances, Å": {"W": [2.77, 2.78, 2.78, 2.79, 2.81, 2.81, 2.81, 2.82, 2.82, 2.82, 2.82]}, "guest's Bader charge, e": -1.1, "guest's Bader volume, Å³": 18.2, "guest's moment, μB": 0.0, "relaxation volume, Å³": -9.2, "atoms around the guest (x y z from it, Å)": "W -1.11 0.00 2.54; W 2.48 1.27 0.05; W 2.48 -1.27 0.05; W -1.27 0.00 -2.48; W 1.26 0.00 -2.51; W -0.01 -2.52 -1.25; W -0.01 2.52 -1.25; W -2.52 -1.27 0.02; W -2.52 1.27 0.02; W -0.01 -2.52 1.28; W -0.01 2.52 1.28"}, "the highest saddle, in r²SCAN": {"on a hop in which": "an atom of W moves 2.69 Å", "that atom's nearest atoms' distances, Å": {"W": [2.51, 2.59, 2.71, 2.74, 3.03, 3.21, 3.23], "Rh": [2.65]}, "guest's nearest atoms' distances, Å": {"W": [2.51, 2.62, 2.65, 2.69, 2.7, 2.86, 2.94, 2.97, 2.98, 3.03, 3.05, 3.14]}, "guest's Bader charge, e": -0.89, "guest's Bader volume, Å³": 16.5, "guest's moment, μB": 0.0, "relaxation volume, Å³": -8.1, "atoms around the guest (x y z from it, Å)": "W -2.50 0.16 0.12; W 2.62 0.08 0.02; W 1.31 1.87 1.36; W 1.29 -2.35 0.12; W -1.24 0.15 -2.40; W -1.15 0.22 2.60; W -1.26 -2.39 -1.15; W 1.30 -1.12 -2.42; W -1.24 -2.34 1.38; W 1.30 1.41 -2.34; W 1.31 -0.89 2.61; W -1.18 2.68 -1.13; W -1.30 2.72 1.39"}, "path": {"about": "Energies here are r²SCAN's with the quicker settings, over form A, which is the lowest with the final ones. These hops can be repeated without end, and each round advances the guest by 2.92 Å along [1 1 1] on average.", "forms": {"A": {"energy, eV": 0.0, "form": "The guest is on a site of W, 0.03 Å from its centre. Empty site: W (2.8 Å from the guest)."}, "B": {"energy, eV": 0.13, "form": "The guest is on a site of W, 0.01 Å from its centre. Empty site: W (4.5 Å from the guest)."}, "C": {"energy, eV": 0.61, "form": "The guest is on a site of W, 0.03 Å from its centre. Empty site: W (4.4 Å from the guest)."}, "D": {"energy, eV": 1.26, "form": "The guest is on a site of W, 0.04 Å from its centre. Empty site: W (2.8 Å from the guest)."}, "E": {"energy, eV": 0.79, "form": "The guest is on a site of W, 0.04 Å from its centre. Empty site: W (3.1 Å from the guest)."}}, "hops": [{"from": "A", "to": "B", "in which": "an atom of W moves 2.22 Å", "top, eV": 2.21}, {"from": "B", "to": "C", "in which": "an atom of W moves 2.68 Å", "top, eV": 3.03}, {"from": "C", "to": "B", "in which": "an atom of W moves 2.68 Å", "top, eV": 3.03}, {"from": "B", "to": "A", "in which": "an atom of W moves 2.22 Å", "top, eV": 2.21}, {"from": "A", "to": "D", "in which": "the guest moves 2.81 Å", "top, eV": 3.03}, {"from": "D", "to": "E", "in which": "an atom of W moves 2.69 Å", "top, eV": 3.38}, {"from": "E", "to": "E", "in which": "an atom of W moves 2.13 Å", "top, eV": null, "note": "Its top wasn't converged in DFT, but was judged to lie below the highest."}, {"from": "E", "to": "D", "in which": "an atom of W moves 2.69 Å", "top, eV": 3.38}, {"from": "D", "to": "A", "in which": "the guest moves 2.81 Å", "top, eV": 3.03}]}, "run_times": ["r²SCAN relaxation of the perfect supercell, in our DFT code (128 atoms): 149 s on 16 vCPUs (AMD EPYC).", "r²SCAN single points at the full cutoff, on the fine mesh with a search for lower electronic states, and on the coarse mesh, in our DFT code, 2 runs (127 to 128 atoms): 1,072 to 1,480 s each on 16 vCPUs (AMD EPYC, Intel Xeon).", "single points in PBEsol, RPBE, optB86b-vdW, in our DFT code, 2 runs (127 to 128 atoms): 197 to 354 s each on 8 vCPUs (AMD EPYC).", "relaxations of a reference crystal or molecule in each functional, in our DFT code, 6 runs (1 to 8 atoms): 5 to 18 s each on 8 vCPUs (AMD EPYC).", "a search for forms and paths with the learned potential PET-OMat-S 1.0, which only proposes structures (127 atoms): 321 s on 8 vCPUs (Intel Xeon).", "a stretch of the search for the lowest path, which is many r²SCAN relaxations and elastic bands, in our DFT code, 2 runs (127 atoms): 241 to 304 s each on one H100.", "a search for forms and paths with the learned potential PET-MAD-S 1.6, which only proposes structures (127 atoms): 855 s on 8 vCPUs (AMD EPYC).", "r²SCAN single points at the full cutoff, on the fine mesh with a search for lower electronic states, and on the coarse mesh, in our DFT code, 5 runs (127 to 128 atoms): 50 to 61 s each on one H100.", "single points in PBEsol, RPBE, optB86b-vdW, in our DFT code, 2 runs (127 to 128 atoms): 18 to 28 s each on one H100.", "a search for single sites' forms with the learned potential PET-OMat-S 1.0, which only proposes structures, 2 runs (127 to 128 atoms): 65 to 519 s each on 4 vCPUs (AMD EPYC, Intel Xeon).", "r²SCAN relaxations of one site, in our DFT code, 2 runs (127 to 128 atoms): 580 to 998 s each on 8 vCPUs (AMD EPYC 9755, Intel Xeon)."]}